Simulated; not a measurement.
{"title": "SiHCl₂* → SiHCl* + Cl*, at neighbouring atoms of two dimers in one row (Ge–SiHCl₂ and Ge–H) on Ge(001)-2×1", "sort": "decomposition of an adsorbed fragment", "process": "epitaxy on Ge from the vapour, or its doping, pretreatment or contamination", "equation": "SiHCl₂* → SiHCl* + Cl*", "surface": "Ge(001)-2×1: rows of dimers, eight to a cell. It is clean but for the reacting site. The site is neighbouring atoms of two dimers in one row (Ge and Ge), of which the first bears SiHCl₂ and the second H. In the equation, * marks a group on the surface.", "series": [{"series": "decomposition of an adsorbed fragment, as the site changes (reaction: SiHCl₂* → SiHCl* + Cl*; crystal: Ge; face: (001)-2×1; cover of the other sites: none; other atom's group: H)", "what_changes": "the site", "here": "at neighbouring atoms of two dimers in one row (Ge–SiHCl₂ and Ge–H)"}, {"series": "decomposition of an adsorbed fragment, as the reaction changes (crystal: Ge; face: (001)-2×1; cover of the other sites: none; site: neighbouring atoms of two dimers in one row; other atom's group: H)", "what_changes": "the reaction", "here": "SiHCl₂* → SiHCl* + Cl*, at neighbouring atoms of two dimers in one row (Ge–SiHCl₂ and Ge–H)"}, {"series": "decomposition of an adsorbed fragment, as the crystal changes (reaction: SiHCl₂* → SiHCl* + Cl*; face: (001)-2×1; cover of the other sites: none; site: neighbouring atoms of two dimers in one row; other atom's group: H)", "what_changes": "the crystal", "here": "Ge, at neighbouring atoms of two dimers in one row (Ge–SiHCl₂ and Ge–H)"}], "method": {"slab": "The slab has 7 atomic layers, and was built at the bulk's r²SCAN+rVV10 lattice constants. Its lowest two layers are held, as is the underside's ending of H. The top's reconstruction and cover were chosen, and weren't tested against others. For this record DFT relaxed all but the 64 held atoms of the slab's 149 (Ge₁₁₂SiH₃₄Cl₂), in a periodic cell of 16.00 by 16.00 Å at 90° (2.56 nm²) that is 25 Å high.", "dft": "Plane-wave PAW DFT in our DFT code, with a cutoff of 510 eV (around which the plane waves fade out), the single k-point (0.25, 0.25), Gaussian smearing of 0.02 eV and a dipole correction. Structures were converged on r²SCAN+rVV10's own forces, to 0.03 eV/Å unless a doubt says otherwise, by our optimiser, in which a learned potential only chooses the next point. Each energy is then a single point with a search for lower electronic states, magnetic ones included. The values in HSE06-D3(BJ), rev-vdW-DF2 and RPBE are such single points on r²SCAN+rVV10's structures, and not those methods' own minima or saddles. RPBE has no dispersion term, so can put a state that dispersion binds, as it does a large adsorbed molecule, far too high.", "search": "Paths were searched with the potential PET-MAD (PET-MAD-S 1.6, learned from r²SCAN without spin), with D3(BJ) added. From 7 choices of reacting atoms it relaxed 95 poses with the bonds half made, tried to climb from 14 of them to saddles, and drove the bonds from 10 other starts, and found 9 paths, repeats included. The choices were of these sorts: the group's Cl moves to a surface Ge atom that is bonded to its site, and its Si atom bonds to a surface Ge atom that is bonded to its site; the group's Cl moves to a surface Ge atom that is bonded to its site, and its Si atom bonds to a surface Ge atom that is two bonds from its site; the group's Cl moves to a surface Ge atom that is two bonds from its site, and its Si atom bonds to a surface Ge atom that is bonded to its site; the group's Cl moves to a surface Ge atom that is three or more bonds from its site, and its Si atom bonds to a surface Ge atom that is bonded to its site; the group's Cl moves to a surface Ge atom that is three or more bonds from its site, and its Si atom bonds to a surface Ge atom that is two bonds from its site. 4 of the lowest paths were then tried in DFT. The record gives one that runs downhill from the gas if there is one, and otherwise the lowest, preferring those without side reactions. Each saddle has a negative curvature in DFT, and was followed down on both sides. A lower path, or another reaction altogether, may exist.", "zero_point_terms": "They are harmonic, from the vibrations of 10 atoms at and around the reacting bonds, with all the others held. Each is for r²SCAN+rVV10's own states, and needn't suit a method whose value is between others.", "warnings": "The optimiser's points go through the program's interface for dynamics, which can warn of a trajectory's energy whenever the search jumps to an unrelated structure. A real change of electronic state at a given structure shows against its single point, and is then listed as a doubt."}, "known_errors": ["This sort of step missed our check against measurements. Against a barrier that we estimated from the measured lifetime of SiH₃ on Si(001) and an assumed prefactor, with zero-point terms added and the lowest of our mechanisms, r²SCAN+rVV10 was 0.34 eV too low (36% of its size). On the same structures the error was 0.34 eV (37%) in HSE06-D3(BJ), 0.53 eV (56%) in rev-vdW-DF2, 0.40 eV (43%) in RPBE.", "In 94 random steps of this kind, a second search with two to four times the tries found a path more than 0.1 eV lower, or one with no barrier, in 6, where barriers averaged 1.0 eV. Six slower ones hadn't ended, and neither search can find a mechanism that wasn't among its routes.", "On our structures, mostly of non-metals, VASP's single points repeated 133 of r²SCAN+rVV10's barriers to 0.008 eV on average (1% of their mean size), and 159 reaction energies to 0.012 eV (1%). A finer k-mesh moved such values by under 0.01 eV on average (under 1%), and by 0.17 eV at most.", "Energies are electronic ones, extrapolated to no smearing, with no zero-point, thermal or entropy terms and no spin–orbit coupling. They hold for this slab and coverage, and the slab's size wasn't varied for this case."], "doubts": ["Some of these results are doubtful; see the notes after them."], "reacting_bonds": {"site_and_mechanism": "the group's Cl moves to a surface Ge atom that is bonded to its site, and its Si atom bonds to a surface Ge atom that is bonded to its site", "bonds_to_form": ["Cl148–Ge12", "Si146–Ge12"], "bonds_to_break": ["Si146–Cl148"], "bonds_free_to_break_or_stay": ["Ge11–Ge12"]}, "outcome": "One saddle was found on the path.", "values": [{"quantity": "barrier", "definition": "The energy of the saddle less that of the surface before the step. The path itself starts 0.06 eV above the latter, and no barrier between those two was calculated.", "eV": {"r²SCAN+rVV10": 0.92, "HSE06-D3(BJ)": 0.93, "rev-vdW-DF2": 0.81, "RPBE": 0.88}, "agreement": "The slab's 3 methods with dispersion span 0.12 eV, or 13% of r²SCAN+rVV10's value.", "zero_point_term_to_add_eV": {"r²SCAN+rVV10": -0.02}}, {"quantity": "reverse barrier", "definition": "The energy of the saddle less that of the path's end.", "eV": {"r²SCAN+rVV10": 0.58, "HSE06-D3(BJ)": 0.58, "rev-vdW-DF2": 0.28, "RPBE": 0.22}, "agreement": "The slab's 3 methods with dispersion span 0.30 eV, or 52% of r²SCAN+rVV10's value.", "zero_point_term_to_add_eV": {"r²SCAN+rVV10": -0.01}}, {"quantity": "reaction energy", "definition": "The energy of the path's end less that of the surface before the step. It's negative where the step releases energy. The product is the minimum in which this path ends, relaxed again from a start with unpaired spins, and may not be the lowest.", "eV": {"r²SCAN+rVV10": 0.34, "HSE06-D3(BJ)": 0.35, "rev-vdW-DF2": 0.53, "RPBE": 0.66}, "agreement": "The slab's 3 methods with dispersion agree on the sign, and span 0.19 eV, or 56% of r²SCAN+rVV10's value. RPBE, without dispersion, has the same sign as r²SCAN+rVV10.", "zero_point_term_to_add_eV": {"r²SCAN+rVV10": -0.01}}, {"quantity": "reaction energy to the lowest product found", "definition": "The same equation's energy, to the lowest product of a separate search over sites and conformers, which a learned potential proposed and DFT relaxed. No path to that product was calculated. This case's series take this value. Its route or site, before it relaxed: the group's Cl moves to a surface Ge atom that is bonded to its site, and its Si atom bonds to a surface Ge atom that is two bonds from its site. In it Ge7 is bonded to Ge23, Si146, Ge8 and Ge19; Ge12 is bonded to Cl148, Ge24, Ge28 and Ge11; Si146 is bonded to H149, Cl147, Ge11 and Ge7; Cl148 is bonded to Ge12.", "eV": {"r²SCAN+rVV10": 0.11, "HSE06-D3(BJ)": 0.19, "rev-vdW-DF2": 0.43, "RPBE": 0.44}, "agreement": "The slab's 3 methods with dispersion agree on the sign, and span 0.32 eV, or 291% of r²SCAN+rVV10's value. RPBE, without dispersion, has the same sign as r²SCAN+rVV10."}], "rate_constants": {"about": "log₁₀ of rates in s⁻¹ over one saddle at one site, by harmonic transition-state theory. Each takes its method's energies, and r²SCAN+rVV10's quantum vibrations of the atoms that the zero-point terms cover, with those under 50 cm⁻¹ raised to that. The spread is that of the methods with dispersion. It isn't the whole error, since tunnelling, other paths, anharmonic motion and the other atoms' entropy are left out. None is given where a barrier is too low for the theory, or from a molecule that the method binds by under 3kT. They haven't been checked against measurements, and aren't rates of growth or etching.", "tables": [{"of": "From the surface before the step over the saddle.", "rates": [{"celsius": 300, "log10_per_second": {"r²SCAN+rVV10": 4.6, "HSE06-D3(BJ)": 4.5, "rev-vdW-DF2": 5.5, "RPBE": 4.9}, "spread_in_decades": 1.0}, {"celsius": 400, "log10_per_second": {"r²SCAN+rVV10": 5.8, "HSE06-D3(BJ)": 5.7, "rev-vdW-DF2": 6.5, "RPBE": 6.0}, "spread_in_decades": 0.8}, {"celsius": 500, "log10_per_second": {"r²SCAN+rVV10": 6.6, "HSE06-D3(BJ)": 6.6, "rev-vdW-DF2": 7.3, "RPBE": 6.9}, "spread_in_decades": 0.7}]}, {"of": "Backwards from the path's end over the saddle.", "rates": [{"celsius": 300, "log10_per_second": {"r²SCAN+rVV10": 7.5, "HSE06-D3(BJ)": 7.5, "rev-vdW-DF2": 10.1, "RPBE": 10.6}, "spread_in_decades": 2.6}, {"celsius": 400, "log10_per_second": {"r²SCAN+rVV10": 8.2, "HSE06-D3(BJ)": 8.2, "rev-vdW-DF2": 10.4, "RPBE": 10.9}, "spread_in_decades": 2.2}, {"celsius": 500, "log10_per_second": {"r²SCAN+rVV10": 8.8, "HSE06-D3(BJ)": 8.8, "rev-vdW-DF2": 10.7, "RPBE": 11.1}, "spread_in_decades": 1.9}]}]}, "notes": ["The search met a form of the surface 0.06 eV below the one that it began from, and energies count from the lower. A state that doesn't share that form may be too high by about as much."], "states": {"about": "All of these are r²SCAN+rVV10's, unless a key names another method. An atom's number is its place in the cell, and a bonded neighbour is any atom within about 1.3 times the sum of the covalent radii, which at a saddle can be a mere contact. Energies count from the surface before the step, with any arriving gas far away. An imaginary wavenumber is from DFT's curvature along a direction that the optimiser's model gave, so its size is a lower limit. Stiff vibrations are the harmonic ones above 1300 cm⁻¹, of the atoms around the reacting bonds alone. Bader's charges are left out where their basins were doubtful, and on a slab with covalent bonds between like atoms, where their signs can mislead. Löwdin's are on another scale, and are too positive by the electrons that their orbitals miss, as their mean shows. Atoms' moments are Hirshfeld's. A slab's gap and edges are those of the whole thin slab at its k-points, surface states and underside included, so they aren't the material's own. Those points omit Γ, so they can overstate even the slab's gap, and serve only to compare states. The dipole is the whole cell's, and is positive where its positive end is on top.", "in_order": [{"state": "the surface before the step", "is": "a minimum", "energy_eV": 0.0, "lengths_Å": {"Cl148–Ge12": 4.77, "Si146–Ge12": 4.16, "Si146–Cl148": 2.06, "Ge11–Ge12": 2.5}, "stiff_vibrations_per_cm": [2236], "bonded_neighbours_Å": {"Ge11": "Si146 2.36, Ge23 2.45, Ge27 2.45, Ge12 2.50", "Ge12": "Ge28 2.43, Ge24 2.43, Ge11 2.50", "Si146": "H149 1.48, Cl147 2.06, Cl148 2.06, Ge11 2.36", "Cl148": "Si146 2.06"}, "loewdin_charges_e": {"Ge11": -0.06, "Ge12": 0.18, "Si146": 0.82, "Cl148": -0.22, "mean of all atoms": 0.03}, "gap_eV": {"r²SCAN+rVV10": 0.73, "HSE06-D3(BJ)": 1.06}, "band_edges_from_the_vacuum_eV": {"r²SCAN+rVV10": {"highest_filled": -5.16, "lowest_empty": -4.43}, "HSE06-D3(BJ)": {"highest_filled": -5.26, "lowest_empty": -4.2}}, "dipole_e_Å": -0.14}, {"state": "the path's start", "is": "a minimum", "energy_eV": 0.06, "lengths_Å": {"Cl148–Ge12": 3.8, "Si146–Ge12": 3.85, "Si146–Cl148": 2.06, "Ge11–Ge12": 2.51}}, {"state": "the saddle", "is": "a saddle", "energy_eV": 0.92, "lengths_Å": {"Cl148–Ge12": 2.37, "Si146–Ge12": 2.58, "Si146–Cl148": 2.48, "Ge11–Ge12": 3.17}, "angles_deg": {"Si146–Cl148–Ge12": 64, "Ge11–Ge12–Cl148": 106, "Cl148–Si146–Ge12": 56, "Ge11–Ge12–Si146": 46}, "imaginary_wavenumber_per_cm": 92, "stiff_vibrations_per_cm": [2240], "bonded_neighbours_Å": {"Ge11": "Si146 2.33, Ge23 2.45, Ge27 2.46", "Ge12": "Cl148 2.37, Ge24 2.46, Ge28 2.46, Si146 2.58", "Si146": "H149 1.48, Cl147 2.05, Cl148 2.48, Ge11 2.33, Ge12 2.58", "Cl148": "Ge12 2.37, Si146 2.48"}, "loewdin_charges_e": {"Ge11": 0.04, "Ge12": 0.22, "Si146": 0.69, "Cl148": -0.2, "mean of all atoms": 0.03}, "gap_eV": {"r²SCAN+rVV10": 0.75, "HSE06-D3(BJ)": 1.1}, "dipole_e_Å": -0.16}, {"state": "the path's end", "is": "a minimum", "energy_eV": 0.34, "lengths_Å": {"Cl148–Ge12": 2.22, "Si146–Ge12": 2.4, "Si146–Cl148": 3.64, "Ge11–Ge12": 3.83}, "stiff_vibrations_per_cm": [2178], "bonded_neighbours_Å": {"Ge11": "Si146 2.37, Ge23 2.44, Ge27 2.44", "Ge12": "Cl148 2.22, Si146 2.40, Ge28 2.45, Ge24 2.45", "Si146": "H149 1.49, Cl147 2.07, Ge11 2.37, Ge12 2.40", "Cl148": "Ge12 2.22"}, "loewdin_charges_e": {"Ge11": -0.04, "Ge12": 0.25, "Si146": 0.53, "Cl148": -0.26, "mean of all atoms": 0.03}, "moments_muB": {"cell": 0.0, "Ge16": -0.52, "Ge11": 0.48}, "gap_eV": {"r²SCAN+rVV10": 0.62, "HSE06-D3(BJ)": 0.94}, "dipole_e_Å": -0.3}]}, "structures": {"about": "Positions in Å of the reacting groups and the atoms that hold them, with the vacuum along +z. The slab is periodic in its plane, so two bonded atoms may be printed a cell apart. The minima and saddles are r²SCAN+rVV10's.", "the path's start": "Ge11 8.72 8.00 15.21; Ge12 11.20 8.01 14.86; Ge23 8.06 5.97 14.02; Ge24 11.92 5.83 14.09; Ge27 8.08 10.08 14.08; Ge28 11.91 10.21 14.11; Si146 8.47 7.83 17.55; Cl147 8.48 5.84 18.09; Cl148 10.08 8.77 18.41; H149 7.25 8.42 18.15", "the saddle": "Ge11 8.33 8.01 15.34; Ge12 11.49 8.02 15.05; Ge23 8.09 5.96 14.03; Ge24 11.91 5.80 14.08; Ge27 8.12 10.09 14.05; Ge28 11.89 10.25 14.09; Si146 9.88 8.02 17.07; Cl147 9.64 6.35 18.23; Cl148 12.36 7.97 17.26; H149 9.87 9.27 17.85", "the path's end": "Ge11 7.98 8.02 15.45; Ge12 11.81 7.97 15.37; Ge23 8.04 6.01 14.07; Ge24 11.93 5.87 14.12; Ge27 8.04 10.02 14.06; Ge28 11.94 10.03 14.06; Si146 9.91 8.07 16.83; Cl147 9.94 6.46 18.13; Cl148 13.55 8.00 16.75; H149 9.98 9.31 17.66"}, "notes_on_the_results": {"doubts": ["A further relaxation, which began with an unpaired electron on each lone dangling bond, lowered the path's end by 0.09 eV and the lowest product by 0.09 eV in r²SCAN+rVV10, and the values use that form. The way to it wasn't calculated, and any other state with two such bonds may be too high by about as much."]}, "run_times": ["relaxations with the learned potential PET-MAD and D3(BJ) (149 atoms): 64 s on 8 vCPUs (AMD EPYC).", "r²SCAN+rVV10 relaxation in our DFT code, with the learned potential PET-MAD choosing the steps, 19 runs (149 to 151 atoms): 107 to 1,298 s each on 16 vCPUs (AMD EPYC, Intel Xeon).", "r²SCAN+rVV10 single point in our DFT code, with a search for lower electronic states, 18 runs (149 atoms): 271 to 1,942 s each on 16 vCPUs (AMD EPYC, AMD EPYC 9755, Intel Xeon, Intel Xeon 6975P-C).", "search for the step's paths with the learned potential PET-MAD and D3(BJ) (149 atoms): 2,332 s on 16 vCPUs (AMD EPYC).", "r²SCAN+rVV10 search for saddles and their ends in our DFT code, with the learned potential PET-MAD choosing the steps (149 atoms): 7,287 s on 16 vCPUs (Intel Xeon).", "rev-vdW-DF2 single point in our DFT code, with a search for lower electronic states, 2 runs (149 atoms): 124 to 635 s each on 16 vCPUs (AMD EPYC, AMD EPYC 9755).", "RPBE single point in our DFT code, with a search for lower electronic states, 2 runs (149 atoms): 160 to 661 s each on 16 vCPUs (AMD EPYC, AMD EPYC 9755).", "HSE06-D3(BJ) single point in our DFT code, with a search for lower electronic states, 2 runs (149 atoms): 41 to 45 s each on one H100.", "rev-vdW-DF2 single points on 2 structures in our DFT code, with a search for lower electronic states (149 atoms): 1,306 s on 16 vCPUs (Intel Xeon Platinum 8488C).", "RPBE single points on 2 structures in our DFT code, with a search for lower electronic states (149 atoms): 1,037 s on 16 vCPUs (Intel Xeon).", "HSE06-D3(BJ) single points on 2 structures in our DFT code, with a search for lower electronic states (149 atoms): 84 s on one H100.", "r²SCAN+rVV10 force constants by finite differences in our DFT code, 3 runs (149 atoms): 1,708 to 6,033 s each on 16 vCPUs (AMD EPYC).", "search for the lowest product with the learned potential PET-MAD and D3(BJ) (149 atoms): 532 s on 16 vCPUs (AMD EPYC)."]}